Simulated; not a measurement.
{"formula": "C20H44Li2N4", "space_group": "P-1", "property": "point defect", "of": {"defect": "O on N's site", "site": ["N", "2i", 0.1058, 0.5856, 0.2078]}, "method": {"name": "r²SCAN+rVV10 supercell at one k-point, searched from several starting structures in PBEsol, corrected for its size, and set against HSE06's band edges", "program": "VASP 6.6.1, with our DFT code for the band edges and the permittivity, and pydefect 0.10.1 for the correction"}, "notes": ["Charges from +1 to −1 were calculated, in a supercell of 140 atoms whose images lie 9.5 Å apart. There, at one mean-value k-point, away from Γ, VASP relaxed twelve defect structures with PBEsol, and then, with r²SCAN+rVV10, the best at each charge that the defect held. A relaxation stops, often at its first step in the second functional, once it is predicted to gain under 4 meV more in the first or 8 meV in the second, and that gain is counted. One that runs out of steps may have up to 50 meV left. The size correction (after Kumagai and Oba) uses a static permittivity of 2.8 to 3.0 by axis. Of two sites it is on the one that is lowest at a charge of +1, by 3.49 eV in PBEsol. Its other charges were started only there, and on another site its levels may differ.", "The remaining notes are on the crystal's structure and ground state.", "The gap in r²SCAN+rVV10 is typically 20 to 30% too narrow, by our tests."], "caution": "Some of these results are doubtful; see the notes after them.", "values": {"host_band_gap_eV": 4.34, "stable_charges": [1, 0, -1], "transition_levels": [{"charges": "+1/0", "above_valence_band_eV": 1.37, "below_conduction_band_eV": 2.97}, {"charges": "0/-1", "above_valence_band_eV": 2.76, "below_conduction_band_eV": 1.57}], "formation_energy_with_fermi_level_at_valence_band_top_eV": {"+1": 0.25, "0": 1.62, "-1": 4.38}, "formation_energy_with_fermi_level_in_mid_gap_eV": 1.62, "growth_for_these_energies": {"chemical_potentials_from_elements_at_0_K_eV": {"O": -3.21, "N": -0.49}, "in_equilibrium_with": ["the phases into which the crystal would decompose, in its place", "elemental C", "solid CH₄ from the Materials Project", "solid NH₃ from the Materials Project", "solid Li₂CN₂ from the Materials Project", "solid LiOH from the Materials Project"]}, "unpaired_electrons": {"+1": 0, "0": 1, "-1": 0}, "capture_of_a_carrier": {"charge_before": -1, "captures": "hole", "zero_phonon_line_eV": 2.76, "relaxation_energy_eV": 1.24, "mean_phonon_energy_meV": 87, "huang_rhys_factor": null, "classical_barrier_to_nonradiative_capture_eV": 0.46, "emission_peak_if_radiative_eV": 1.52, "emission_width_at_300_K_eV": 0.8}}, "structure": {"cell": {"a": 7.674, "b": 8.805, "c": 9.04, "alpha": 108.26, "beta": 111.68, "gamma": 91.66}, "sites": [["Li", "2i", 0.0519, 0.3752, 0.0087], ["C", "2i", 0.0004, 0.4388, 0.6948], ["C", "2i", 0.043, 0.2803, 0.5921], ["C", "2i", 0.0923, 0.0109, 0.9886], ["C", "2i", 0.1399, 0.8369, 0.5296], ["C", "2i", 0.1853, 0.5558, 0.8068], ["C", "2i", 0.2572, 0.2382, 0.2498], ["C", "2i", 0.2627, 0.8544, 0.4348], ["C", "2i", 0.2862, 0.6871, 0.3296], ["C", "2i", 0.3513, 0.191, 0.0186], ["C", "2i", 0.4223, 0.709, 0.2486], ["N", "2i", 0.1058, 0.5856, 0.2078], ["N", "2i", 0.1878, 0.1803, 0.0639], ["H", "2i", 0.0647, 0.9706, 0.8536], ["H", "2i", 0.0854, 0.5089, 0.4011], ["H", "2i", 0.1257, 0.3059, 0.5241], ["H", "2i", 0.1324, 0.2267, 0.6822], ["H", "2i", 0.1105, 0.9549, 0.5938], ["H", "2i", 0.1389, 0.2401, 0.2889], ["H", "2i", 0.1625, 0.6755, 0.8745], ["H", "2i", 0.1884, 0.9346, 0.0448], ["H", "2i", 0.1958, 0.9189, 0.3473], ["H", "2i", 0.2186, 0.7887, 0.6291], ["H", "2i", 0.2614, 0.5736, 0.7309], ["H", "2i", 0.2784, 0.5091, 0.9014], ["H", "2i", 0.3062, 0.1407, 0.8811], ["H", "2i", 0.3332, 0.362, 0.3018], ["H", "2i", 0.3532, 0.1608, 0.3032], ["H", "2i", 0.359, 0.6293, 0.425], ["H", "2i", 0.3651, 0.7728, 0.1592], ["H", "2i", 0.4018, 0.9268, 0.5244], ["H", "2i", 0.4165, 0.3176, 0.0637], ["H", "2i", 0.4494, 0.5925, 0.1792], ["H", "2i", 0.4605, 0.1249, 0.077], ["H", "2i", 0.4412, 0.2201, 0.6548]], "relaxed_in": "r²SCAN+rVV10", "starting_structure": "a measured one from the Crystallography Open Database"}, "ground_state": {"method": "r²SCAN+rVV10", "program": "our DFT code", "energy_above_hull_meV_per_atom": 102, "magnetic_order": "none"}, "notes_on_the_results": {"notes": ["Aligned by the mean electrostatic potential, HSE06's valence-band top lies 0.54 eV below r²SCAN+rVV10's, and its conduction-band bottom 0.40 eV above r²SCAN+rVV10's, whose gap is 3.40 eV with the supercell's settings. Unless it is said below, a deep level stays put while those edges move, so its depth changes by that edge's shift.", "At a charge of +1, it has 2 C at 1.48 Å, where N had 2 C at 1.46 Å. At a charge of 0, with one unpaired electron and 68% of the atoms' spin on one C, it has 1 C at 1.38 Å, where N had 2 C at 1.46 Å (of which 1 C is now 2.88 Å away), and lies 0.7 Å off the site, and 2 H atoms have moved 0.7 to 0.8 Å away from the defect's site. At a charge of −1, it has 1 C at 1.38 Å, where N had 2 C at 1.46 Å (of which 1 C is now 3.09 Å away), and lies 1.3 Å off the site, and 4 H atoms have moved 0.9 to 1.1 Å away from the defect's site.", "By these energies the crystal can't form from H₂ and N₂ at 1000 K and 1 bar (−0.71 eV for H and −1.03 eV for N), so, of the growths that its competing phases allow, the one that needs the least of those gases is taken, whether or not it is the best. These energies put the crystal 102 meV per atom above its competing phases of other formulas, so it is taken as level with them, which narrows the chemical potentials' range or fixes them.", "At a charge of −1 the defect can capture a hole from the valence-band top, which frees 2.76 eV. The atoms then move, by 5.7 amu^½ Å in mass-weighted distance, and give 1.24 eV to phonons, so the emission peaks at 1.52 eV. Of that relaxation, 0.08 eV is the correction for the cell's size, mostly for the ions' polarisation beyond it. The motion and its forces are only those within the cell. By the forces that set off that motion, the phonons' mean energy is 87 meV, and so the Huang–Rhys factor is 14. That makes the band 0.77 eV wide at half its height in the cold, and 0.80 eV at 300 K. The two states' parabolas cross 0.46 eV up, which is the classical barrier to capture without light. Any error in HSE06's gap passes into these energies. Stiff modes rule the phonons' mean energy, and far softer ones the atoms' motion, so that Huang–Rhys factor can't be trusted. The hole is taken from its band's edge, though by this method it first traps itself in this crystal, by 0.21 eV, which would lower the zero-phonon line by as much. In our tests in GaN, this method's emission peaks were 0.15 to 0.9 eV too low.", "No growth is in equilibrium with so unstable a crystal. Its own atoms' chemical potentials are on average 0.10 eV higher than those that are used, and one element's may be many times that, which would shift the formation energies, but not the levels.", "Only the nearest neighbours are listed, so longer bonds may be left out. HSE06 often makes so wide a gap too narrow, by a few tenths of an eV or, in the widest, by over 2 eV, so levels may lie further from one edge or both than is given, and one just inside the true gap may be missed. The edges' error also passes into the formation energies of charged states, and of those with a shallow or localised carrier.", "The remaining notes are on the crystal's structure and ground state.", "Its volume ends 6% smaller than in the measured structure from which it began. The calculation leaves out thermal and zero-point expansion."], "on_the_method": {"known_error": "Twenty donors' levels were 0.15 eV from measured ones on average, but the seven deeper than 0.1 eV were 0.4 off and the worst 1.4; formation energies were 0.5 eV off for Schottky and Frenkel pairs, nearly all in halides, and a like calculation of neutral oxygen vacancies was 0.8 eV off."}}, "run_times": {"this_property": ["Our DFT code, r²SCAN single point, 2 runs (70 atoms): 7 s (3×3×3 k-mesh) and 21 s (80 k-points) on 16 vCPUs (AMD EPYC).", "Our DFT code, r²SCAN single point with band energies, 3 runs (70 atoms, 3×3×3 k-mesh): from 16 s (bands at 59 k-points) to 35 s (bands at 107 k-points) on 16 vCPUs (AMD EPYC), summing to 73 s.", "Our DFT code, HSE06 single point with band energies (70 atoms, 12 k-points, bands at 3 k-points): 2.4 min on 16 vCPUs (AMD EPYC).", "Our DFT code, r²SCAN single point with band energies (70 atoms, 36 k-points, bands at 4 k-points): 6 s on 16 vCPUs (AMD EPYC).", "Our DFT code, r²SCAN DFPT Γ-point phonons, permittivity and Born charges with their ground state (70 atoms, 3×3×3 k-mesh, further k-points of its own for the field's response): 1.7 min on 16 vCPUs (AMD EPYC).", "pydefect, finite-size charge corrections, 12 runs: 2 to 3 s each on 4 vCPUs (AMD EPYC), summing to 25 s.", "Its runs, timed or not, include those on the perfect crystal, and any on an element, but not those behind its hull of competing phases."]}}